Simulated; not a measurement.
{"formula": "GdNiO3", "space_group": "R-3c", "property": "optical response and colour of a metal", "method": {"name": "r²SCAN+U (U = 2.4 eV on Ni)", "program": "dft", "known_error": "In our tests on 21 metals, its reflectance near 633 nm missed the measured one by 4 percentage points in the median, but by 19 to 28 in copper, TiN and AuAl₂, and in an earlier test by 38 in VN."}, "notes": ["The spectrum is that of independent particles, without local fields or spin–orbit coupling. The free electrons' damping isn't calculated, but taken as 0.1 eV. The transitions between bands are smeared by 0.1 eV, and their lifetimes, which would smooth peaks and dips, are left out.", "A reflectance is a flat surface's at normal incidence, and the colour is that of its mirror reflection in daylight. They and ε are means over polarisations. The film is free-standing and has that mean ε, and the sunlight is AM1.5G. The sphere is far smaller than the wavelength, and a value for a range is a mean over photon energy. The dip is the lowest clear local minimum from 390 to 750 nm, and its place is only rough.", "These are the figures of the magnetic order that is given, and can change much with that order. The plasma energy and colour can be far off if the moments are false. r²SCAN+U misplaces the f levels of Gd, so the transitions from or to them are unreliable.", "The lowest plasmon is taken as the first energy at which ε₁ rises through zero with an ε₂ under 2, or under 5 if that zero is sharp.", "The remaining notes are on the crystal's structure and ground state.", "r²SCAN+U can choose the wrong magnetic order, or give one to a crystal that really has none."], "caution": "The crystal's structure or ground state is in some doubt; see the notes after the results.", "structure": {"cell": {"a": 5.423, "c": 12.612}, "sites": [["Gd", "6a", 0, 0, 0.25], ["Ni", "6b", 0, 0, 0], ["O", "18e", 0.4193, 0, 0.25]], "relaxed_in": "r²SCAN+U (U = 2.4 eV on Ni)", "starting_structure": "a calculated one from the Open Quantum Materials Database"}, "values": {"unscreened_plasma_energy_of_free_electrons_eV": 2.83, "least_unscreened_plasma_energy_over_polarisations_eV": 2.77, "polarisation_of_plasmon_and_onset": "none, as they are those of the mean ε", "lowest_plasmon_eV": null, "interband_onset_eV": null, "reflectance_percent": {"450 nm": 11, "550 nm": 18, "633 nm": 23, "650 nm": 23}, "permittivity_at_633_nm": {"ε1": 2.0, "ε2": 4.7}, "dip_in_reflectance": {"wavelength_nm": 460, "reflectance_percent": 11}, "interband_ε2": {"0.5 eV": 4.1, "0.75 eV": 4.6, "1 eV": 6.4, "1.25 eV": 7.0, "1.5 eV": 6.2, "2 eV": 4.7, "3 eV": 2.2, "5 eV": 2.1}, "colour_CIELAB": {"L*": 51, "a*": 6, "b*": 17, "C*": 18}, "sunlight_absorbed_by_an_opaque_piece_percent": 71, "daylight_through_a_10_nm_film_percent": 70, "width_of_hyperbolic_range_eV": 0.0, "absorption_of_a_small_sphere_in_water_um2_per_um3": {"400 to 700 nm": 17, "700 to 1350 nm": 15}, "mean_interband_ε2_from_800_to_2500_nm": 5.8}, "ground_state": {"method": "r²SCAN+U", "program": "dft", "energy_above_hull_meV_per_atom": 26, "magnetic_order": "ferromagnetic", "kind_of_order_is_decided_in_this_method": false}, "notes_on_the_results": {"notes": ["The free electrons' plasma energy is 2.83 eV (2.8 across c and 2.9 along c). The mean ε₁ first rises through zero at 0.92 eV, but with an ε₂ of 6.8 that is too damped to count as a plasmon. The mean ε has no plasmon up to 24 eV.", "Up to 8 eV, the mean ε₂ of the transitions between bands has local peaks of 7.1 at 1.2 eV, 2.8 at 3.5 eV, 2.6 at 5.2 eV and 5.1 at 7.0 eV. It is already over 1 at 0.3 eV, the lowest energy that is looked at, so no onset is given.", "At 633 nm, depending on the polarisation, it reflects 27% across c and 17% along c, a contrast of 9 points by the unrounded values.", "Between 0.5 and 5 eV, a small sphere of it in water absorbs with its most prominent peak at 2.20 eV, where its cross-section for each volume is 23 μm² per μm³ and ε is 0.90 + 4.4i for the polarisation that absorbs most. The sphere's plasmon needs ε₁ near −3.5 and a small ε₂.", "From 0.89 eV to 1.76 eV, ε₁ is negative for one polarisation and positive for another. But to count as hyperbolic it has to be larger in size than ε₂ in both, and no such range is 0.05 eV wide. Within that stretch it comes nearest at 1.51 eV, where ε is 2.0 + 6.9i across c and −1.6 + 5.4i along c.", "The remaining notes are on the crystal's structure and ground state.", "The crystal lies 26 meV per atom above another structure of this formula, one from the Materials Project in space group Pnma.", "The magnetic order is undecided, since the lowest states are too close to rank with confidence.", "The Ni ions lie on a symmetry axis and, by a rough count from the net moment, may have their d level partly filled, and no run started from a Jahn–Teller distortion that alternates from ion to ion. So r²SCAN+U could have missed a gap that needs such a distortion, or an order of the orbitals or charges.", "The crystal comes out as a metal with its U, which suits insulators: a U favours moments, and an order of charges or orbitals that would open a gap can be missed."]}, "run_times": {"this_property": ["r²SCAN+U single point with independent-particle optics (10 atoms, 1,024 k-points, 70 empty bands, spin-polarised): 45 min on 16 vCPUs (AMD EPYC)."]}}